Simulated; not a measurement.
{"formula": "Nd2AuP2O", "space_group": "C2/m", "property": "phonon spectrum", "method": {"name": "harmonic phonons by finite displacements in r²SCAN", "program": "Our DFT code for the forces and phonopy 4.13 for the interpolation, with our own scripts for the force constants and sums", "known_error": "In our tests of r²SCAN, 11 of 136 crystals with a measured structure had an imaginary mode, and in 7 crystals whose lowest mode was at 20i to 73i cm⁻¹, VASP's lay within 9 cm⁻¹ of it."}, "notes": ["The force constants are from frozen waves at 6 distinct wavevectors, on a superlattice that is at least 8 Å across. The softest waves were calculated again with more k-points.", "The electrons are smeared by 0.15 eV, which weakens any anomaly that comes from the Fermi surface.", "The zone's boundary is listed only where a wave doubles the cell.", "In a metal an imaginary mode can depend on the functional: in our test on a compound without moments, one of about 70i cm⁻¹ in r²SCAN was a real 75 in PBEsol.", "The k-points can move a metal's low modes far: in our tests a denser mesh raised one by half in one metal, and made a large imaginary one real in another.", "The dispersion's lines are in the reciprocal axes of the conventional cell, and run from Γ up to the wave that doubles the primitive cell. A point with * is interpolated, which is least sure for the lowest branches, and can make a real mode imaginary. On a superlattice under 10 Å across, a low mode with * can be off by half or more, as one was in our test of HfVGe. A mode with * that lies below the lowest calculated one may be the interpolation's own error.", "A negative frequency is an imaginary one.", "Wavevectors q are in the reciprocal axes of the conventional cell.", "Our tests of these vibrations against measurement had no crystal with a partly filled 4f shell in the core.", "The values leave out spin–orbit coupling.", "The remaining notes are on the crystal's structure and ground state.", "Nd is calculated as trivalent, with its 4f electrons held in the core, so their moment and levels are left out. Its PAW file is pslibrary's, regenerated with an added f projector that was set by agreement with VASP.", "The ground state's values with spin–orbit coupling are our DFT code's without it, plus the changes that VASP finds in r²SCAN, since our DFT code can't add it with our PAW files that hold 4f electrons in the core."], "caution": "Some of these results are doubtful; see the notes after them.", "structure": {"cell": {"a": 15.27, "b": 4.225, "c": 9.926, "beta": 130.83}, "sites": [["Nd", "4i", 0.1326, 0, 0.3132], ["Nd", "4i", 0.1751, 0, 0.7327], ["Au", "4i", 0.4133, 0, 0.1266], ["P", "4i", 0.1456, 0, 0.0261], ["P", "4i", 0.4506, 0, 0.5459], ["O", "4i", 0.2792, 0, 0.631]], "relaxed_in": "r²SCAN", "starting_structure": "a measured one from the Crystallography Open Database"}, "values": {"has_imaginary_modes": true, "most_imaginary_frequency_cm-1": -15, "most_imaginary_at": "q = (1, 0, 0)", "highest_frequency_cm-1": 461, "optical_frequencies_at_gamma_cm-1": [48, 62, 64, 69, 76, 84, 93, 94, 102, 106, 114, 124, 137, 147, 156, 161, 166, 173, 186, 198, 237, 252, 304, 308, 333, 346, 352, 354, 355, 395, 406, 407, 445], "frequencies_at_zone_boundary_cm-1": {"q = (1, 0, 0)": [-15, 48, 61, 61, 67, 72, 77, 86, 88, 93, 97, 107, 112, 113, 125, 133, 147, 151, 173, 178, 180, 186, 198, 259, 264, 300, 301, 332, 348, 354, 354, 356, 404, 408, 411, 450], "q = (0, 0, 1/2)": [25, 34, 48, 56, 63, 74, 77, 83, 92, 92, 95, 100, 109, 114, 121, 142, 145, 153, 156, 172, 182, 186, 204, 257, 273, 303, 303, 338, 340, 356, 359, 364, 400, 405, 406, 447], "q = (1, 0, 1/2)": [31, 34, 44, 46, 54, 62, 71, 79, 91, 92, 98, 105, 112, 119, 131, 134, 144, 147, 160, 172, 182, 185, 193, 248, 248, 306, 310, 335, 340, 355, 356, 360, 404, 405, 416, 450], "q = (1/2, 1/2, 0)": [62, 65, 69, 69, 83, 85, 90, 95, 96, 104, 107, 110, 116, 117, 131, 144, 149, 159, 175, 181, 181, 223, 238, 288, 292, 294, 298, 325, 325, 346, 350, 374, 377, 439, 450, 459], "q = (1/2, 1/2, 1/2)": [62, 64, 68, 71, 80, 82, 91, 94, 101, 104, 105, 115, 120, 121, 126, 141, 150, 156, 176, 178, 182, 222, 238, 288, 292, 293, 298, 324, 325, 347, 351, 375, 375, 438, 449, 461]}, "dispersion_cm-1": {"(ζ, 0, 0)": {"ζ = 0": [0, 0, 0, 48, 62, 64, 69, 76, 84, 93, 94, 102, 106, 114, 124, 137, 147, 157, 161, 166, 173, 186, 198, 237, 252, 304, 308, 333, 346, 352, 354, 355, 395, 406, 407, 445], "ζ = 1/2*": [-22, 35, 52, 57, 61, 71, 72, 79, 87, 88, 99, 104, 110, 111, 124, 138, 143, 158, 168, 171, 176, 187, 197, 248, 257, 298, 308, 333, 347, 349, 355, 360, 396, 406, 415, 447], "ζ = 1": [-15, 48, 61, 61, 67, 72, 77, 86, 88, 93, 97, 107, 112, 113, 125, 133, 147, 151, 173, 178, 180, 186, 198, 259, 264, 300, 301, 332, 348, 354, 354, 356, 404, 408, 411, 450]}, "(0, ζ, 0)": {"ζ = 0": [0, 0, 0, 48, 62, 64, 69, 76, 84, 93, 94, 102, 106, 114, 124, 137, 147, 157, 161, 166, 173, 186, 198, 237, 252, 304, 308, 333, 346, 352, 354, 355, 395, 406, 407, 445], "ζ = 1/2*": [63, 64, 66, 71, 83, 85, 88, 94, 97, 104, 109, 109, 115, 120, 131, 143, 148, 158, 177, 179, 182, 223, 238, 288, 292, 295, 298, 324, 325, 345, 351, 375, 376, 439, 451, 459], "ζ = 1": [-15, 48, 61, 61, 67, 72, 77, 86, 88, 93, 97, 107, 112, 113, 125, 133, 147, 151, 173, 178, 180, 186, 198, 259, 264, 300, 301, 332, 348, 354, 354, 356, 404, 408, 411, 450]}, "(0, 0, ζ)": {"ζ = 0": [0, 0, 0, 48, 62, 64, 69, 76, 84, 93, 94, 102, 106, 114, 124, 137, 147, 157, 161, 166, 173, 186, 198, 237, 252, 304, 308, 333, 346, 352, 354, 355, 395, 406, 407, 445], "ζ = 1/8*": [-6, 11, 28, 51, 60, 66, 71, 73, 87, 91, 95, 101, 107, 113, 124, 137, 147, 156, 160, 168, 172, 187, 199, 242, 253, 304, 308, 333, 345, 351, 355, 359, 396, 406, 407, 445], "ζ = 1/4*": [9, 21, 53, 55, 56, 68, 70, 75, 88, 91, 96, 101, 108, 113, 125, 139, 146, 155, 159, 172, 174, 187, 201, 252, 257, 303, 307, 335, 343, 351, 357, 363, 397, 406, 406, 446], "ζ = 1/2": [25, 34, 48, 56, 63, 74, 77, 83, 92, 92, 95, 100, 109, 114, 121, 142, 145, 153, 156, 172, 182, 186, 204, 257, 273, 303, 303, 338, 340, 356, 359, 364, 400, 405, 406, 447]}}, "density_of_states": {"bin_width_cm-1": 25, "percent_of_modes": [0, 2, 12, 12, 12, 8, 8, 6, 3, 1, 3, 5, 4, 6, 7, 2, 3, 5, 1], "percent_imaginary": 0.1}, "mean_frequency_cm-1": null, "zero_point_energy_meV_per_atom": null, "vibrational_entropy_J_per_K_mol_atoms": null, "isochoric_heat_capacity_J_per_K_mol_atoms": null}, "ground_state": {"method": "r²SCAN", "program": "our DFT code", "energy_above_hull_meV_per_atom": 0, "magnetic_order_without_4f_moments": "none"}, "notes_on_the_results": {"notes": ["There are imaginary modes at 1 of the 6 wavevectors that were calculated. The lowest calculated mode is 15i cm⁻¹ at the zone-boundary point q = (1, 0, 0). It has 46% of its kinetic energy on Nd, 37% on Au and 16% on P, and moves the atoms mostly along b. P moves furthest. So the crystal, as calculated, would probably distort at 0 K, unless zero-point motion prevents it. Heat can make such a structure stable, which harmonic phonons can't show.", "The sums over the modes don't count as values, since they need every mode to be real. With every imaginary mode taken as a real one of the same size, the sums over the zone give a mean frequency of 202 cm⁻¹, a zero-point energy of 37.5 meV per atom, and at 298 K an entropy of 32.2 and a heat capacity of 22.6 J/(K·mol of atoms). The lowest gap in the spectrum runs from 310 to 323 cm⁻¹.", "It's calculated as a metal, without LO–TO splitting, so if the real crystal has a gap, the top of each band of modes may be too low.", "The remaining notes are on the crystal's structure and ground state.", "The ground state's bands, in r²SCAN, touch or overlap only slightly, and that functional can close a real gap."]}, "run_times": {"this_property": ["Our DFT code, r²SCAN single point, 122 runs: from 22 s (12 atoms, 320 k-points) to 4.8 min (24 atoms, 320 k-points) on 16 vCPUs, summing to 4.1 h.", "phonopy, phonon spectrum and thermal properties from given force constants (12 atoms): 2 s on 4 vCPUs (AMD EPYC).", "phonopy, phonon density of states from given force constants (12 atoms): 2 s on 4 vCPUs (AMD EPYC).", "phonopy, phonon dispersion from given force constants (12 atoms): 2 s on 4 vCPUs (AMD EPYC).", "Together these used 65 vCPU-hours."]}}